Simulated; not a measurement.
{"formula": "SrFeRhGe2", "space_group": "I-4m2", "property": "magnetocrystalline anisotropy and orbital moments", "method": {"name": "r²SCAN with spin–orbit coupling, in the projected form, by second variation, summed by tetrahedra", "program": "dft", "known_error": "On 20 ferromagnetic metals in our tests, given their measured structures and orders, it had the measured easy direction for 16 and the anisotropy constant within a factor of two for 10, but another order can reverse its sign. r²SCAN has no unique form for spins that can tilt. On 60 random magnets with small cells, in the DFT code but with smearing, older PAW data and coarser k-meshes, the spin–orbit part in its multicollinear form, which we trust less, differed from the projected form's by a median of 21%, and had the other sign for 6. In the projected form, second variation came within 10% of self-consistent runs for 56 of the 58 of those that had both."}, "notes": ["In the calculated order, spins are opposed in half of the Fe–Fe pairs at 4.15 Å and in all at 5.87 Å. The real crystal's pattern can be another.", "The anisotropy is for 0 K, and includes the dipolar energy. We haven't tested the orbital moments against measurements.", "The remaining notes are on the crystal's structure and ground state.", "r²SCAN puts the magnetic metals Cr, Fe and Co too low in energy beside many of their compounds, so one that has been made can seem unstable, most of all where that element is among its competing phases.", "r²SCAN can give a metal moments that are too large, or that the real one lacks, and can choose the wrong order."], "caution": "The crystal's structure or ground state is in some doubt; see the notes after the results.", "values": {"anisotropy_constant_MJ_per_m3": -0.53, "anisotropy_energy_meV_per_magnetic_atom": -0.31, "easy_plane_at_right_angles_to": "[0.08 0 1]", "direction_is_clear_of_the_k_point_error": true, "orbital_moments_μB": {"spins along [0.08 0 1]": {"Fe": 0.042}, "spins along [1 0 −0.01]": {"Fe": 0.069}}}, "structure": {"cell": {"a": 4.149, "c": 10.931}, "sites": [["Sr", "2a", 0, 0, 0], ["Fe", "2c", 0, 0.5, 0.25], ["Rh", "2d", 0, 0.5, 0.75], ["Ge", "4e", 0, 0, 0.3692]], "relaxed_in": "r²SCAN", "starting_structure": "a calculated one from the Alexandria database"}, "ground_state": {"method": "r²SCAN", "program": "dft", "energy_above_hull_meV_per_atom": 75, "magnetic_order": "antiferromagnetic"}, "notes_on_the_results": {"notes": ["Spin–orbit coupling is added to the collinear state by second variation. In r²SCAN the spin moments within atomic spheres are Fe ±2.65; Ge ±0.07 and 0.00 μB.", "The spins lie in the plane at right angles to [0.08 0 1]. Along [0.08 0 1] they cost 0.313 meV per magnetic atom more, so K = −0.53 MJ/m³, to within about 0.03 from the k-points and how they are summed. The order has less symmetry than the crystal, and this is for the domain whose spins are reversed by the shortest step along a and kept by that along b.", "In meV per magnetic atom, the energy along [1 0 −0.01] less that along [0.08 0 1] is made of −0.327 from spin–orbit coupling in second variation with smearing, +0.000 from removing the smearing and +0.015 from the dipolar fields between the atoms (without a sample's shape). Half the change in each element's spin–orbit energy is Sr −0.010, Fe −0.213, Rh −0.035, Ge −0.071. That splits what two elements cause together equally between them, and would add up to the first part if second order were exact.", "Orbital moments are means over a site's atoms, projected on orthogonalised (Löwdin) atomic orbitals, in second variation, and positive where parallel to the atom's spin.", "The dipolar part is summed over the spin density of the run without spin–orbit coupling. It leaves out each atom's field on itself, taking an atom to be all the points that lie nearest to it. With touching spheres as the atoms, it would be +0.014 meV per magnetic atom, in place of +0.015.", "In its projected form, r²SCAN sees the spin density only along the direction that is being tested, so a tilt of the spins away from that direction has no exchange field.", "The finest k-mesh has 1,920 points. The directions' energies are summed on it by tetrahedra, which have no smearing but converge more slowly with the k-mesh. The density, the spin and orbital moments and the elements' shares have a Gaussian smearing of 0.1 eV. The PAW data and the cutoff, of 561 eV, are the defaults of the DFT code.", "The remaining notes are on the crystal's structure and ground state.", "In its magnetic order, a distortion strains the crystal by up to 0.8% and shifts atoms by up to 0.02 Å, which is averaged out in the structure that is given."]}, "run_times": {"this_property": ["r²SCAN single point (10 atoms, 240 k-points, spin-polarised): 24 s on 8 vCPUs (Intel Xeon).", "NumPy and SciPy, dipolar sum over the spin density: 3 s on 8 vCPUs (Intel Xeon).", "r²SCAN single point with force-theorem magnetic anisotropy, continued from the converged state (10 atoms, 240 k-points, 1,920-point k-mesh for the non-self-consistent bands, spin-polarised): 5.0 min on 8 vCPUs (Intel Xeon).", "Together these used 44 vCPU-minutes."]}}